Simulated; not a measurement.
{"formula": "TbHo3S6", "space_group": "P2_1/m", "property": "point defect", "of": {"defect": "interstitial S"}, "method": {"name": "HSE06 supercell at one k-point, with the atoms held where r²SCAN left them after a search in PBEsol, and corrected for its size", "program": "VASP 6.6.1, with our DFT code for the band gap and the permittivities, and pydefect 0.10.1 for the correction"}, "notes": ["Charges from 0 to −2 were calculated, in a supercell of 60 atoms whose images lie 11.0 Å apart. There, at one mean-value k-point, away from Γ, VASP relaxed nine defect structures with PBEsol, and then, with r²SCAN, the best at each charge that the defect held. A relaxation stops, often at its first step in the second functional, once it is predicted to gain under 4 meV more in the first or 8 meV in the second, and that gain is counted. One that runs out of steps may have up to 50 meV left. The size correction (after Kumagai and Oba) uses a static permittivity of 14.6 to 17.7 by axis.", "VASP then ran HSE06 on three of the defect's structures and on the perfect cell, with the atoms held. Those are the states that were stable in r²SCAN or might become so, and the hybrid hasn't tested any other charge. The valence-band top is the perfect cell's highest level, moved by r²SCAN's step from its k-point to the true top, and the gap of 1.9 eV is HSE06's by our DFT code. The 4f electrons of Tb and Ho are held in the core, so any band edge, level or trapping that they would bring is left out.", "Only its likeliest places were calculated, so a lower one may have been missed. Only the nearest neighbours are listed, so longer bonds may be left out.", "The remaining notes are on the crystal's structure and ground state.", "Tb and Ho are calculated as trivalent, with their 4f electrons held in the core, so those moments and levels are left out. Their PAW files are pslibrary's, regenerated with an added f projector that was set by agreement with VASP.", "The gap in r²SCAN is typically 20 to 30% too narrow, by our tests."], "structure": {"cell": {"a": 10.966, "b": 3.925, "c": 11.233, "beta": 108.77}, "sites": [["Tb", "2e", 0.0452, 0.25, 0.1913], ["Ho", "2e", 0.1611, 0.25, 0.5843], ["Ho", "2e", 0.4343, 0.25, 0.3317], ["Ho", "2e", 0.682, 0.25, 0.0032], ["S", "2e", 0.1122, 0.25, 0.9626], ["S", "2e", 0.3973, 0.25, 0.5623], ["S", "2e", 0.4774, 0.25, 0.1127], ["S", "2e", 0.7433, 0.25, 0.7757], ["S", "2e", 0.8077, 0.25, 0.2509], ["S", "2e", 0.9184, 0.25, 0.5975]], "relaxed_in": "r²SCAN", "starting_structure": "a calculated one from the Alexandria database"}, "values": {"host_band_gap_eV": 1.9, "stable_charges": [0], "further_charges_may_be_stable": true, "transition_levels": []}, "ground_state": {"method": "r²SCAN", "program": "our DFT code", "energy_above_hull_meV_per_atom": 3, "magnetic_order_without_4f_moments": "none"}, "notes_on_the_results": {"notes": ["The defect is neutral at every Fermi level, with no level found in the gap. No positive state was found to be stable in the gap. No negative state was found to be stable in the gap (though the crossing (0/−2) lies only 0.21 eV inside the conduction band).", "Counting from the valence-band top, the study from r²SCAN's energies, in the same gap, has no level in the gap.", "At a charge of 0, it has 1 S at 2.10 Å, and one S atom has moved 1.0 Å away from it.", "No run was made at a positive charge, since the search stops where PBEsol shows no level of the defect's own for more holes, so such a state isn't ruled out."], "on_the_method": {"known_error": "This sort of defect wasn't checked systematically, but donors' levels deeper than 0.1 eV were 0.3 eV from measured ones on average, and anion vacancies' 0.5 eV."}}, "run_times": {"this_property": ["Our DFT code, r²SCAN single point (20 atoms, 24 k-points): 16 s on 4 vCPUs (Intel Xeon).", "Our DFT code, HSE06 single point (20 atoms, 48 k-points): 2.0 min on 32 vCPUs (Intel Xeon).", "Our DFT code, r²SCAN single point with band energies (20 atoms, 48 k-points, bands at 4 k-points): 31 s on 4 vCPUs (Intel Xeon).", "Our DFT code, r²SCAN DFPT Γ-point phonons, permittivity and Born charges with their ground state (20 atoms, 48 k-points, 336-point k-mesh for the field's response in a reduced basis): 26 min on 16 vCPUs (Intel Xeon).", "pydefect, finite-size charge corrections, 8 runs: 2 s each on 4 vCPUs, summing to 16 s.", "Its runs, timed or not, include those on the perfect crystal, and the semilocal search for the defect's structures."]}}